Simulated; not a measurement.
{"material": "amorphous La₆₆Al₃₄ oxynitride with 16% N", "nominal_atomic_percent": {"Al": 14.23, "La": 27.63, "N": 9.3, "O": 48.84}, "how_its_cells_were_made": "The learned potential PET-MAD-S 1.6 cooled 6 melts of about 98 atoms (starting temperature 3600 to 4100 K) at 79 to 91 K/ps, with its pressure corrected to DFT's, to 45% of their starting temperature, and then to 300 K in a few ps. VASP, in r²SCAN+rVV10 without spin, then relaxed each glass's atoms and volume at 0 K. Springs kept the hot anions from pairing. So fast a quench leaves more disorder than a real glass has, and the composition may really crystallise or unmix.", "cell": "Number 1 of 6. One cell's values scatter about the glass's.", "atoms_in_the_cell": {"Al": 14, "La": 27, "N": 9, "O": 48}, "structure": {"method": "A learned potential's quench, last relaxed in r²SCAN+rVV10 by our DFT code.", "cubic_cell_side_angstrom": 11.458, "positions_angstrom": {"Al": [[5.38, 2.26, 7.08], [7.3, 4.43, 5.94], [10.4, 4.16, 5.45], [0.62, 5.11, 7.99], [5.11, 5.62, 6.84], [0.84, 10.09, 5.07], [3.34, 5.82, 9.29], [2.11, 2.49, 11.37], [0.08, 5.65, 2.6], [7.13, 6.03, 11.06], [7.49, 7.51, 5.71], [9.76, 11.07, 3.14], [2.9, 2.79, 8.65], [11.35, 4.37, 10.94]], "La": [[9.2, 3.69, 1.71], [3.24, 5.19, 1.3], [9.97, 9.77, 8.03], [10.46, 7.42, 4.85], [5.77, 3.17, 10.82], [0.55, 1.57, 7.34], [1.03, 1.41, 3.53], [8.9, 6.27, 8.48], [6.91, 9.92, 3.82], [8.26, 1.1, 6.39], [9.07, 2.99, 9.12], [5.57, 2.84, 3.75], [11.0, 0.51, 11.17], [1.47, 9.25, 2.08], [2.55, 4.24, 5.2], [6.82, 6.06, 2.73], [3.2, 10.95, 9.32], [4.74, 8.28, 0.21], [2.2, 8.14, 7.06], [0.92, 7.73, 10.34], [4.03, 7.56, 4.0], [3.73, 0.06, 5.56], [9.17, 8.58, 0.35], [7.04, 0.03, 9.54], [3.84, 0.47, 1.45], [7.53, 0.7, 1.23], [5.91, 8.59, 7.99]], "N": [[1.76, 6.41, 8.53], [1.87, 1.64, 9.76], [6.89, 6.11, 6.64], [3.78, 1.53, 7.61], [10.77, 4.87, 9.27], [8.92, 3.67, 6.49], [1.4, 0.19, 5.75], [5.41, 3.89, 6.24], [9.96, 0.78, 8.29]], "O": [[5.52, 0.77, 11.27], [8.87, 7.97, 6.74], [1.62, 5.0, 3.13], [6.03, 8.54, 5.48], [6.73, 2.05, 8.26], [10.44, 2.88, 11.28], [7.27, 7.57, 10.24], [1.39, 1.36, 1.12], [11.39, 7.39, 2.74], [1.59, 4.16, 11.27], [1.73, 3.73, 7.58], [11.31, 10.43, 3.61], [5.96, 1.23, 5.66], [2.01, 8.77, 4.65], [8.21, 7.56, 4.12], [5.81, 8.33, 2.4], [3.72, 2.8, 0.71], [8.75, 10.66, 10.92], [3.08, 7.54, 1.94], [4.61, 5.22, 3.3], [7.92, 1.96, 10.83], [10.31, 4.94, 3.76], [5.61, 5.7, 0.44], [11.39, 9.11, 6.23], [2.64, 11.02, 3.2], [3.84, 4.1, 9.42], [3.89, 9.73, 7.27], [8.78, 11.3, 4.56], [5.26, 9.77, 9.79], [7.61, 10.38, 7.59], [4.65, 6.53, 8.33], [5.8, 0.34, 2.83], [3.19, 6.74, 10.8], [7.53, 4.76, 9.93], [6.94, 3.05, 1.7], [3.22, 2.29, 4.13], [3.07, 9.99, 0.26], [8.29, 6.05, 0.96], [9.93, 1.11, 2.18], [10.97, 5.26, 0.99], [11.31, 5.52, 6.35], [10.11, 7.99, 9.6], [1.36, 9.44, 8.93], [7.38, 4.29, 4.15], [3.67, 6.25, 5.9], [0.17, 2.89, 5.24], [11.32, 9.63, 0.35], [8.66, 10.04, 2.22]]}}, "density": {"method": "The volume that VASP's r²SCAN+rVV10 gave after the learned potential's quench.", "known_error": "It was 4% from the measured density (root mean square) in 45 oxide glasses and dense films.", "g_per_cm3": 5.54}, "thermal_conductivity": {"method": "Calculated by the harmonic theory of Allen and Feldman, in r²SCAN+rVV10 without spin, by our plane-wave PAW DFT code. That relaxed the cell's atoms again at its volume, to 0.003 eV/Å, and found its force constants by perturbation theory, at 500 eV and Γ. They were interpolated to 4×4×4 wavevectors, with the long-ranged forces of the Born charges. A mode's diffusivity sums its couplings to the others by the heat flux, and we gave that sum's delta function a Gaussian's standard deviation of 0.98 meV, which is four spacings of the lower half of the modes. The modes have Bose–Einstein statistics, and the structure is frozen at every temperature. Anharmonicity, the long free paths of sound waves, any electrons' heat and a film's interfaces are left out.", "known_error": "It usually reads low, and it failed its check on films. For about 55 bulk oxide glasses at room temperature, it gave a median 0.8 of the measured value, and 0.65 to 1.1 for eight in ten. About a quarter of those were measured as diffusivities, which we multiplied by our own heat capacities. For 19 oxide and nitride films the median was 0.8 too, but that range was 0.5 to 1.6, and it predicted the changes between one laboratory's films no better than assuming none. In–Zn and In–Ga–Zn oxides read 0.45 to 0.75, and no oxide of Hf or Zr could be checked. Other temperatures are nearly unchecked, and the cold values can be much lower still, as Si₃N₄'s was at 100 K.", "at_300_k_w_per_m_k": 0.753, "along_x_y_and_z_at_300_k_w_per_m_k": [0.789, 0.688, 0.781], "by_temperature_w_per_m_k": {"100 K": 0.402, "150 K": 0.546, "200 K": 0.644, "250 K": 0.709, "300 K": 0.753, "400 K": 0.805, "500 K": 0.834, "600 K": 0.85}}, "dielectric_response": {"method": "Perturbation theory in r²SCAN+rVV10 by our DFT code, on a shifted 2×2×2 mesh, with the ions' part from the harmonic modes at Γ. One soft mode can dominate that part in a cell.", "known_error": "These weren't themselves checked against measurements. In 356 oxide cells both constants were a median 2% above those of a method in VASP, whose static constant erred by about 25% against measured oxides. That one was 1.6 to 1.8 times too high for five of nine films with much La or Zr, and only 0.4 to 0.6 of the four highest measured constants, those of Nb₂O₅, SrTa₂O₆, LaLuO₃ and a bismuth borate.", "electronic_dielectric_constant": 4.25, "static_dielectric_constant": 22.3, "mean_born_charges_e": {"Al": 2.55, "La": 4.0, "N": -2.77, "O": -2.48}}, "run_times": ["r²SCAN+rVV10 relaxation, perturbation theory with a field and Allen–Feldman sums in our DFT code (98 atoms): 593 s on 16 vCPUs (AMD EPYC)."]}